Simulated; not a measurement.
{"formula": "CuAsSe", "space_group": "Pnma", "property": "Bader charges", "method": {"name": "r²SCAN, with Bader's analysis of the density", "program": "our DFT code", "known_error": "In our tests on over 100 crystals, our DFT code's and VASP's mean charges of an element differed by 0.01 e in the median, and by about 0.3 e at most, in perchlorates, where our DFT code's match a calculation with all the electrons."}, "notes": ["A Bader charge is not an oxidation state: in a salt it's usually smaller, and in an alloy it also counts how the atoms share the space.", "Our own script averages the atoms' charges, and gives any maximum of the density on a bond between two like atoms of a non-metal or metalloid to those atoms.", "Electrons between the atoms, as in an electride, count as an atom's unless the density has a maximum there.", "The remaining notes are on the crystal's structure and ground state.", "r²SCAN puts Cu's and Ag's filled d levels too high, so such a compound's gap is typically 0.6 to 1.1 eV too narrow, and can close."], "values": {"mean_charges_e": {"Cu": 0.38, "As": 0.14, "Se": -0.52}, "mean_basin_volumes_Å3": {"Cu": 15.2, "As": 22.7, "Se": 26.4}}, "structure": {"cell": {"a": 11.752, "b": 3.922, "c": 5.579}, "sites": [["Cu", "4c", 0.1681, 0.25, 0.0874], ["As", "4c", 0.0154, 0.25, 0.3589], ["Se", "4c", 0.3328, 0.25, 0.3414]], "relaxed_in": "r²SCAN", "starting_structure": "a calculated one from the Materials Project"}, "ground_state": {"method": "r²SCAN", "program": "our DFT code", "energy_above_hull_meV_per_atom": 0, "magnetic_order": "none"}, "run_times": {"this_property": ["Our DFT code, r²SCAN single point with Bader charges (12 atoms, 324 k-points): 42 s on 4 vCPUs (AMD EPYC)."]}}